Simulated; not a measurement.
{"formula": "K2LiVBr6", "space_group": "C2/m", "property": "magnetocrystalline anisotropy and orbital moments", "method": {"name": "r²SCAN with spin–orbit coupling, in the projected form, by second variation", "program": "dft", "known_error": "Our tests hardly cover such a crystal, and so don't give its error. r²SCAN has no unique form for spins that can tilt. On 60 random magnets with small cells, in the DFT code but with older PAW data and coarser k-meshes, the spin–orbit part in its multicollinear form, which we trust less, differed from the projected form's by a median of 21%, and had the other sign for 6. In the projected form, second variation came within 10% of self-consistent runs for 56 of the 58 of those that had both."}, "notes": ["In the calculated order, spins are opposed in all of the V–V pairs at 6.47 Å and in none at 7.16 Å. The real crystal's pattern can be another.", "Spin–orbit coupling is added to the collinear state by second variation. In r²SCAN the spin moments within atomic spheres are V ±1.81 μB. This calculation leaves out the U, so its moments and gap differ from the ground state's. Without spin–orbit coupling, and on a rough k-mesh, the gap is about 0.9 eV.", "The remaining notes are on the crystal's structure and ground state.", "In our tests on five chlorides and bromides, the gap in r²SCAN with a U was up to 1.5 eV too narrow.", "r²SCAN+U+rVV10 can choose the wrong magnetic order, or give one to a crystal that really has none.", "With a U, an order of the d orbitals can distort a crystal far more than it really does."], "caution": "Some of these results are doubtful; see the notes after them.", "values": {"anisotropy_constant_MJ_per_m3": 0.046, "anisotropy_energy_meV_per_magnetic_atom": 0.081, "easy_axis": "b", "hard_axis": "[1 0 0.20]", "direction_is_clear_of_the_known_error": null, "orbital_moments_μB": {"spins along b": {"V": -0.026}, "spins along [0.05 0 1]": {"V": -0.034}}}, "structure": {"cell": {"a": 12.354, "b": 7.257, "c": 6.465, "beta": 100.97}, "sites": [["K", "4i", 0.3319, 0, 0.2686], ["Li", "2a", 0, 0, 0], ["V", "2c", 0, 0, 0.5], ["Br", "4i", 0.1684, 0, 0.8029], ["Br", "8j", 0.0854, 0.2453, 0.3004]], "relaxed_in": "r²SCAN+U+rVV10 (U = 1 eV on V)", "starting_structure": "a calculated one, made by putting other elements into a structure from the Materials Project or the Crystallography Open Database and relaxing it with the learned potential PET-OMat"}, "ground_state": {"method": "r²SCAN+U+rVV10", "program": "dft", "energy_above_hull_meV_per_atom": 0, "magnetic_order": "antiferromagnetic"}, "notes_on_the_results": {"notes": ["These values may be far off, even in sign, since it is an insulator whose V has 2 of one spin's d orbitals, and none of the other's, over 80% full.", "The easiest direction comes out as b. Spins along [0.05 0 1] cost 0.081 meV per magnetic atom more, and along [1 0 0.20], the hardest, 0.418. The barrier between the first two is K = 0.046 MJ/m³. In our tests on insulators semilocal functionals have missed by as much as this K, so which direction is easiest is in some doubt.", "In meV per magnetic atom, the energy along [0.05 0 1] less that along b is made of +0.076 from spin–orbit coupling in second variation and +0.005 from the dipolar fields between the atoms (without a sample's shape). Half the change in each element's spin–orbit energy is K +0.000, Li +0.000, V −0.013, Br +0.082. That splits what two elements cause together equally between them, and would add up to the first part if second order were exact.", "Orbital moments are means over a site's atoms, projected on orthogonalised (Löwdin) atomic orbitals, in second variation, and positive where parallel to the atom's spin.", "The dipolar part is summed over the spin density of the run without spin–orbit coupling. It leaves out each atom's field on itself, taking an atom to be all the points that lie nearest to it.", "In its projected form, r²SCAN sees the spin density only along the direction that is being tested, so a tilt of the spins away from that direction has no exchange field.", "The finest k-mesh has 288 points, with a smearing of 0.05 eV. The directions are compared by their free energies at that smearing. The PAW data and the cutoff, of 429 eV, are the defaults of the DFT code.", "The anisotropy is for 0 K, and includes the dipolar energy. We haven't tested the orbital moments against measurements. The anisotropy belongs to the distorted crystal, and can be quite different in space group P-3m1, with which the relaxation began.", "The remaining notes are on the crystal's structure and ground state.", "The crystal's relaxation began in space group P-3m1 with 10 atoms in the primitive cell, and didn't keep that symmetry."]}, "run_times": {"this_property": ["r²SCAN single point, 2 runs (20 atoms, spin-polarised): 26 s (24 k-points) and 26 s (36 k-points) on 4 vCPUs (Intel Xeon).", "NumPy and SciPy, dipolar sum over the spin density: 10 s on 4 vCPUs (Intel Xeon).", "r²SCAN single point with force-theorem magnetic anisotropy, continued from the converged state, 2 runs (20 atoms, 36 k-points, spin-polarised): 73 s and 3.6 min (288-point k-mesh for the non-self-consistent bands) on 4 vCPUs (Intel Xeon).", "Together these used 23 vCPU-minutes."]}}